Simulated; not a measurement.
{"formula": "Zn7Ga2", "space_group": "P-31m", "property": "Bader charges", "method": {"name": "r²SCAN, with Bader's analysis of the density", "program": "our DFT code", "known_error": "In our tests on over 100 crystals, our DFT code's and VASP's mean charges of an element differed by 0.01 e in the median, and by about 0.3 e at most, in perchlorates, where our DFT code's match a calculation with all the electrons."}, "notes": ["A Bader charge is not an oxidation state: in a salt it's usually smaller, and in an alloy it also counts how the atoms share the space.", "Our own script averages the atoms' charges, and gives any maximum of the density on a bond between two like atoms of a non-metal or metalloid to those atoms.", "Electrons between the atoms, as in an electride, count as an atom's unless the density has a maximum there."], "structure": {"cell": {"a": 4.952, "c": 6.391}, "sites": [["Zn", "1a", 0, 0, 0], ["Zn", "6k", 0.3292, 0, 0.3376], ["Ga", "2c", "1/3", "2/3", 0]], "relaxed_in": "r²SCAN", "starting_structure": "a calculated one from the Alexandria database"}, "values": {"mean_charges_e": {"Zn": 0.02, "Ga": -0.08}, "mean_basin_volumes_Å3": {"Zn": 14.7, "Ga": 16.5}}, "ground_state": {"method": "r²SCAN", "program": "our DFT code", "energy_above_hull_meV_per_atom": 57, "magnetic_order": "none"}, "run_times": {"this_property": ["Our DFT code, r²SCAN single point with Bader charges (9 atoms, 800 k-points): 25 s on 4 vCPUs (AMD EPYC)."]}}